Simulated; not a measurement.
{"formula": "MoCrB3", "space_group": "Cmcm", "property": "Bader charges", "method": {"name": "r²SCAN, with Bader's analysis of the density", "program": "our DFT code", "known_error": "In our tests on over 100 crystals, our DFT code's and VASP's mean charges of an element differed by 0.01 e in the median, and by about 0.3 e at most, in perchlorates, where our DFT code's match a calculation with all the electrons."}, "notes": ["Sites are numbered by element in the order of the structure's list, and are given only where an element's atoms differ by 0.05 e or more.", "A Bader charge is not an oxidation state: in a salt it's usually smaller, and in an alloy it also counts how the atoms share the space.", "Our own script averages the atoms' charges, and gives any maximum of the density on a bond between two like atoms of a non-metal or metalloid to those atoms.", "Electrons between the atoms, as in an electride, count as an atom's unless the density has a maximum there.", "The remaining notes are on the crystal's structure and ground state.", "r²SCAN puts the magnetic metals Cr, Fe and Co too low in energy beside many of their compounds, so one that has been made can seem unstable, most of all where that element is among its competing phases.", "A non-collinear magnetic order, of which none was calculated, may be lower.", "r²SCAN can give a metal moments that are too large, or that the real one lacks, and can choose the wrong order."], "structure": {"cell": {"a": 3.159, "b": 18.318, "c": 3}, "sites": [["Mo", "4c", 0, 0.0742, 0.25], ["Cr", "4c", 0, 0.7971, 0.25], ["B", "4c", 0, 0.3759, 0.25], ["B", "4c", 0, 0.4756, 0.25], ["B", "4c", 0, 0.6773, 0.25]], "relaxed_in": "r²SCAN", "starting_structure": "a calculated one from the Alexandria database"}, "values": {"mean_charges_e": {"Mo": 1.04, "Cr": 0.91, "B": -0.65}, "charges_of_unlike_sites_e": {"B1": -0.68, "B2": -0.57, "B3": -0.69}, "mean_basin_volumes_Å3": {"Mo": 11.3, "Cr": 9.0, "B": 7.7}}, "ground_state": {"method": "r²SCAN", "program": "our DFT code", "energy_above_hull_meV_per_atom": 63, "magnetic_order": "antiferromagnetic"}, "run_times": {"this_property": ["Our DFT code, r²SCAN single point with Bader charges (20 atoms, 560 k-points, spin-polarised): 70 s on 16 vCPUs (AMD EPYC)."]}}